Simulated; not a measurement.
{"formula": "LiTaOsSi", "space_group": "F-43m", "property": "band gap", "method": {"name": "HSE06, without phonons or spin–orbit coupling, but for the values that name the coupling", "program": "dft", "known_error": "In our tests on 13 compounds of Ru, Rh or Os without moments, to which it gave under 2.3 eV, HSE06's gap was always wider than the measured one, by 0.35 eV on average."}, "notes": ["HSE06's band edges were sought on its k-mesh, at points where the ground state's bands lie at or near their edges, and where its own levels pointed to a narrower gap. So a place that symmetry doesn't fix is usually taken from those bands, and is only rough.", "The change that spin–orbit coupling makes to the gap is from HSE06 made self-consistent with it.", "Coordinates of k are in the reciprocal axes of the conventional cell."], "values": {"band_gap_eV": 1.05, "gap_type": "indirect", "valence_top_at": "L", "conduction_bottom_at": "X", "least_direct_gap_eV": 2.32, "least_direct_gap_at": "near k = (0.78, 0.48, 0)", "band_gap_with_spin_orbit_eV": 0.97, "least_direct_gap_with_spin_orbit_eV": 2.08}, "structure": {"cell": {"a": 6.042}, "sites": [["Li", "4a", 0, 0, 0], ["Ta", "4c", 0.25, 0.25, 0.25], ["Os", "4b", 0.5, 0.5, 0.5], ["Si", "4d", 0.75, 0.75, 0.75]], "relaxed_in": "r²SCAN", "starting_structure": "a calculated one from the Open Quantum Materials Database"}, "ground_state": {"method": "r²SCAN", "program": "dft", "energy_above_hull_meV_per_atom": 0, "band_gap_eV": 0.65, "band_gap_with_spin_orbit_eV": 0.58, "magnetic_order": "none"}, "run_times": {"this_property": ["HSE06 single point with band energies, 2 runs (4 atoms): 6 s (7×7×7 k-mesh, bands at 8 k-points) and 6 s (4×4×4 k-mesh, bands at 1 k-point) on 16 vCPUs.", "HSE06+SOC single point with band energies (4 atoms, 4×4×4 k-mesh, bands at 1 k-point): 8 s on 16 vCPUs (AMD EPYC).", "Together these used 5.3 vCPU-minutes."]}}